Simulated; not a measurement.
{"formula": "BaAgAuF6", "space_group": "C2", "property": "orbital make-up of the electronic states", "method": {"name": "r²SCAN, with Löwdin's projections of the states", "program": "our DFT code", "known_error": "In our tests on 61 crystals, our DFT code and VASP agreed within 0.05 eV on a centre and 1 point on a share nine times in ten, but another choice of orbitals often changes a share by 10 to 60% of itself, and typically moves a centre by 0.1 eV, or by 0.3 for an early metal's d and 0.7 for a metal's p."}, "notes": ["Our DFT code projects the states on free atoms' orbitals, made orthogonal by Löwdin's method, and our own script averages over energy, so counts and shares are approximate.", "A shell's centre is the mean energy of the middle 80% of its filled states, over all its element's atoms, and its marks are the means around their 10% and 90% points. Its count includes its share of the bonds, so a formally empty shell has one too.", "What a shell has below the lowest energy that is counted, as in the 2s bands of N, O and F, is left out, so its count can be short.", "Energies are from the valence-band top, and states are counted down to −12 eV, or −17 for Ba 5p. A shell may have gaps between its marks, so its centre is a mean and needn't be a level. Weight in a distant band can pull a mark far out, and the centre too.", "The shares of the highest filled and the lowest empty state are means over any states that are degenerate with them. Those within 0.3 eV can differ, since a flatter band nearby can outweigh that state.", "The rest of the states lies in shells that aren't named, such as most elements' outer s, or in no orbital, as between the atoms. Most metals' empty p shells aren't projected on, so their neighbours' counts and shares take in part of that weight.", "The empty d shell of Ba is projected on for the shares, and not for the counts.", "The d shell of Ba is wide enough to take in part of the neighbours' states, so its weight in the filled states can be too high.", "These states are calculated without spin–orbit coupling, which would split Au 5d and Ba 5p.", "The remaining notes are on the crystal's structure and ground state.", "r²SCAN puts Cu's and Ag's filled d levels too high, so such a compound's gap is typically 1 to 2 eV too narrow, and can close."], "values": {"filled_shells": {"Ag 4d": {"electrons_per_atom": 9.8, "centre_eV": -2.08, "lower_mark_eV": -4.1, "upper_mark_eV": -0.7}, "Ba 5p": {"electrons_per_atom": 6.0, "centre_eV": -11.05, "lower_mark_eV": -11.2, "upper_mark_eV": -10.2}, "Au 5d": {"electrons_per_atom": 8.7, "centre_eV": -5.15, "lower_mark_eV": -7.9, "upper_mark_eV": -2.4}, "F 2p": {"electrons_per_atom": 5.7, "centre_eV": -4.16, "lower_mark_eV": -7.0, "upper_mark_eV": -2.2}}, "shares_within_0.3_eV_of_the_valence_band_top_percent": {"Ag 4d": 56, "F 2p": 30, "Au 5d": 7, "Ba 5d": 1, "the rest": 6}, "shares_within_0.3_eV_of_the_conduction_band_bottom_percent": {"Au 5d": 46, "F 2p": 46, "Ag 4d": 4, "Ba 5d": 1, "the rest": 4}, "shares_of_the_highest_filled_state_percent": {"Ag 4d": 56, "F 2p": 32, "Au 5d": 7, "the rest": 5}, "shares_of_the_lowest_empty_state_percent": {"Au 5d": 49, "F 2p": 44, "Ba 5d": 1, "the rest": 5}}, "structure": {"cell": {"a": 8.049, "b": 5.783, "c": 7.74, "beta": 120.33}, "sites": [["Ag", "2a", 0, 0, 0], ["Ba", "2b", 0, 0.7014, 0.5], ["Au", "2a", 0, 0.5026, 0], ["F", "4c", 0.134, 0.9891, 0.3207], ["F", "4c", 0.1599, 0.5063, 0.8777], ["F", "4c", 0.2217, 0.5043, 0.2668]], "relaxed_in": "r²SCAN", "starting_structure": "a calculated one from the Alexandria database"}, "ground_state": {"method": "r²SCAN", "program": "our DFT code", "energy_above_hull_meV_per_atom": 73, "magnetic_order": "none"}, "notes_on_the_results": {"notes": ["The highest energy at which Ba 5p holds most of the states is −10.83 eV, and the next band begins 2.35 eV above that.", "The remaining notes are on the crystal's structure and ground state.", "The crystal's relaxation began in space group P1 with 9 atoms in the primitive cell, and ended within 0.03 Å of the higher symmetry of space group C2."]}, "run_times": {"this_property": ["Our DFT code, r²SCAN single point with density of states, 2 runs (9 atoms, 245 k-points, 1,521-point k-mesh for the density of states): 61 to 64 s each on 16 vCPUs (AMD EPYC).", "Of these, the runs added for the analysis of the shells (methods run: r²SCAN) used 16 vCPU-minutes.", "Of these, the runs added for the analysis of the band edges (methods run: r²SCAN) used 17 vCPU-minutes.", "A calculation may also rest on runs that weren't added for it."]}}